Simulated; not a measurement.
{"formula": "Pd3In", "space_group": "Pm-3m", "property": "orbital make-up of the electronic states", "method": {"name": "r²SCAN, with Löwdin's projections of the states", "program": "our DFT code", "known_error": "In our tests on 61 crystals, our DFT code and VASP agreed within 0.05 eV on a centre and 1 point on a share nine times in ten, but another choice of orbitals often changes a share by 10 to 60% of itself, and typically moves a centre by 0.1 eV, or by 0.3 for an early metal's d and 0.7 for a metal's p."}, "notes": ["Our DFT code projects the states on free atoms' orbitals, made orthogonal by Löwdin's method, and our own script averages over energy, so counts and shares are approximate.", "A shell's centre is the mean energy of the middle 80% of its filled states, over all its element's atoms, and its marks are the means around their 10% and 90% points. Its count includes its share of the bonds, so a formally empty shell has one too.", "Energies are from the Fermi level, and states are counted down to −12 eV, or −17 for In 5s and In 5p. A shell may have gaps between its marks, so its centre is a mean and needn't be a level. Weight in a distant band can pull a mark far out, and the centre too.", "Densities of states are of both spins, and are converged to about 5%, except beside narrow peaks and in dips. Those at the Fermi level are averaged over about 0.1 eV, so beside a steep edge they take in its tail.", "The rest of the states lies in shells that aren't named, such as most elements' outer s, or in no orbital, as between the atoms. Most metals' empty p shells aren't projected on, so their neighbours' counts and shares take in part of that weight.", "These states are calculated without spin–orbit coupling, which would split In 5p.", "The remaining notes are on the crystal's structure and ground state.", "A real form can lie above another if it is made at high pressure or temperature. DFT can also misrank two forms, as r²SCAN puts rutile above anatase, and hcp Co above bcc."], "caution": "The crystal's structure or ground state is in some doubt; see the notes after the results.", "values": {"filled_shells": {"Pd 4d": {"electrons_per_atom": 9.3, "centre_eV": -2.47, "lower_mark_eV": -4.2, "upper_mark_eV": -0.8}, "In 5s": {"electrons_per_atom": 1.1, "centre_eV": -5.99, "lower_mark_eV": -7.7, "upper_mark_eV": -0.6}, "In 5p": {"electrons_per_atom": 1.9, "centre_eV": -3.61, "lower_mark_eV": -5.6, "upper_mark_eV": -1.2}}, "states_at_the_fermi_level_per_eV_per_atom": 0.75, "mean_states_per_eV_per_atom_in_ranges_from_the_fermi_level": {"−1.5 to 0 eV": 1.38, "−0.3 to 0 eV": 1.06, "0 to 0.3 eV": 0.48, "0 to 1.5 eV": 0.24}, "shares_at_the_fermi_level_percent": {"Pd 4d": 76, "In 5s": 6, "In 5p": 5, "the rest": 12}, "states_at_the_fermi_level_per_eV_per_atom_of_its_element": {"Pd 4d": 0.76, "In 5s": 0.19, "In 5p": 0.15}}, "structure": {"cell": {"a": 3.999}, "sites": [["Pd", "3c", 0, 0.5, 0.5], ["In", "1a", 0, 0, 0]], "relaxed_in": "r²SCAN", "starting_structure": "a calculated one from the Materials Project"}, "ground_state": {"method": "r²SCAN", "program": "our DFT code", "energy_above_hull_meV_per_atom": 30, "magnetic_order": "none"}, "notes_on_the_results": {"notes": ["Within 1.5 eV of the Fermi level the density of states, per eV and atom and averaged over about 0.1 eV, is highest (3.13) at the lower end of that range. Within 1.5 eV of the Fermi level it is lowest (0.15) at +0.85 eV.", "The remaining notes are on the crystal's structure and ground state.", "The crystal lies 30 meV per atom above another structure of this formula, one from the Materials Project in space group I4/mmm."]}, "run_times": {"this_property": ["Our DFT code, r²SCAN single point with density of states (4 atoms, 9×9×9 k-mesh, 17×17×17 k-mesh for the density of states): 11 s on 4 vCPUs (AMD EPYC)."]}}